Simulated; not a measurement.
{"formula": "Pr3Os4Ge13", "space_group": "Pm-3n", "property": "orbital make-up of the electronic states", "method": {"name": "r²SCAN, with Löwdin's projections of the states", "program": "our DFT code", "known_error": "In our tests on 61 crystals, our DFT code and VASP agreed within 0.05 eV on a centre and 1 point on a share nine times in ten, but another choice of orbitals often changes a share by 10 to 60% of itself, and typically moves a centre by 0.1 eV, or by 0.3 for an early metal's d and 0.7 for a metal's p."}, "notes": ["Our DFT code projects the states on free atoms' orbitals, made orthogonal by Löwdin's method, and our own script averages over energy, so counts and shares are approximate.", "A shell's centre is the mean energy of the middle 80% of its filled states, over all its element's atoms, and its marks are the means around their 10% and 90% points. Its count includes its share of the bonds, so a formally empty shell has one too.", "Energies are from the Fermi level, and states are counted down to −12 eV, or −17 for Pr 5d, Ge 4s and Ge 4p. A shell may have gaps between its marks, so its centre is a mean and needn't be a level. Weight in a distant band can pull a mark far out, and the centre too.", "Densities of states are of both spins, and are converged to about 5%, except beside narrow peaks and in dips. Those at the Fermi level are averaged over about 0.1 eV, so beside a steep edge they take in its tail.", "The rest of the states lies in shells that aren't named, such as most elements' outer s, or in no orbital, as between the atoms. Most metals' empty p shells aren't projected on, so their neighbours' counts and shares take in part of that weight.", "The d shell of Pr is wide enough to take in part of the neighbours' states, so its weight in the filled states and at the Fermi level can be too high.", "These states are calculated without spin–orbit coupling, which would split Os 5d.", "The remaining notes are on the crystal's structure and ground state.", "Pr is calculated as trivalent, with its 4f electrons held in the core, so their moment and levels are left out. Its PAW file is pslibrary's, regenerated with an added f projector that was set by agreement with VASP.", "The ground state's values with spin–orbit coupling are our DFT code's without it, plus the changes that VASP finds in r²SCAN, since our DFT code can't add it with our PAW files that hold 4f electrons in the core."], "structure": {"cell": {"a": 9.151}, "sites": [["Pr", "6c", 0.25, 0, 0.5], ["Os", "8e", 0.25, 0.25, 0.25], ["Ge", "2a", 0, 0, 0], ["Ge", "24k", 0, 0.1443, 0.2897]], "relaxed_in": "r²SCAN", "starting_structure": "a calculated one from the Materials Project"}, "values": {"filled_shells": {"Pr 5d": {"electrons_per_atom": 2.2, "centre_eV": -3.1, "lower_mark_eV": -8.6, "upper_mark_eV": -0.7}, "Os 5d": {"electrons_per_atom": 7.2, "centre_eV": -2.72, "lower_mark_eV": -5.5, "upper_mark_eV": -0.8}, "Ge 4s": {"electrons_per_atom": 1.5, "centre_eV": -8.49, "lower_mark_eV": -11.2, "upper_mark_eV": -3.7}, "Ge 4p": {"electrons_per_atom": 2.6, "centre_eV": -3.38, "lower_mark_eV": -8.1, "upper_mark_eV": -0.8}}, "states_at_the_fermi_level_per_eV_per_atom": 0.43, "mean_states_per_eV_per_atom_in_ranges_from_the_fermi_level": {"−1.5 to 0 eV": 0.59, "−0.3 to 0 eV": 0.45, "0 to 0.3 eV": 0.38, "0 to 1.5 eV": 0.31}, "shares_at_the_fermi_level_percent": {"Ge 4p": 46, "Os 5d": 31, "Pr 5d": 13, "Ge 4s": 5, "the rest": 5}, "states_at_the_fermi_level_per_eV_per_atom_of_its_element": {"Pr 5d": 0.36, "Os 5d": 0.66, "Ge 4s": 0.035, "Ge 4p": 0.3}}, "ground_state": {"method": "r²SCAN", "program": "our DFT code", "energy_above_hull_meV_per_atom": 81, "magnetic_order_without_4f_moments": "none"}, "notes_on_the_results": {"notes": ["Within 1.5 eV of the Fermi level the density of states, per eV and atom and averaged over about 0.1 eV, is highest (0.85) at −1.00 eV. It stays above half of that from −2.03 to −0.53 eV, which reaches beyond those 1.5 eV. Within 1.5 eV of the Fermi level it is lowest (0.22) at +1.10 eV."]}, "run_times": {"this_property": ["Our DFT code, r²SCAN single point with density of states (40 atoms, 4×4×4 k-mesh, 7×7×7 k-mesh for the density of states): 2.5 min on 16 vCPUs (Intel Xeon)."]}}